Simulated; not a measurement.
{"formula": "Hf2ON2", "space_group": "I4/mmm", "property": "surface energy and band edges", "of": {"face": "(1 1 2)", "termination": "Hf, with ON2 at 0.90 Å beneath it as cut"}, "method": {"name": "r²SCAN on a slab, with HSE06 for the band edges that are marked so", "program": "dft", "known_error": "In our tests on ten faces, ionisation energies were on average 0.4 eV off in HSE06 and 0.8 in r²SCAN, and up to 1.1 and 1.7 too low (MgO), and seven faces' affinities 0.3 and 0.4 eV off on average, and up to 0.9 and 1.2; the surface energy is untested."}, "notes": ["The band edges are the crystal's own, and leave out the face's states in the gap.", "The cut breaks 11.6 Hf–N (2.14 Å) bonds per nm², for the two new faces together.", "The slab is bare and stoichiometric. A learned potential (PET-OMat) chose its cut and starting positions, from which r²SCAN relaxed it, with its middle held. A reconstruction may have been missed.", "The values leave out spin–orbit coupling.", "The remaining notes are on the crystal's structure and ground state.", "The gap in r²SCAN is typically 20 to 30% too narrow, by our tests."], "values": {"surface_energy_J_per_m2": 1.85, "ionisation_energy_eV": 2.8, "electron_affinity_eV": 0.46, "ionisation_energy_hse06_eV": 3.17, "electron_affinity_hse06_eV": 0.15, "gap_at_face_eV": 1.22, "empty_surface_states_below_conduction_bottom_eV": 1.12, "tensile_surface_stress_averaged_over_directions_N_per_m": -0.5, "outer_atoms_move_out_from_slab_middle_A": {"Hf": -0.22}}, "structure": {"cell": {"a": 3.991, "c": 10.852}, "sites": [["Hf", "4e", 0, 0, 0.179], ["O", "2a", 0, 0, 0], ["N", "4d", 0, 0.5, 0.25]], "relaxed_in": "r²SCAN", "starting_structure": "a calculated one from the Open Quantum Materials Database", "slab": {"atoms": 40, "thickness_A": 20.0, "surface_cell": {"a": 5.64, "b": 6.12, "gamma": 90.0}}}, "ground_state": {"method": "r²SCAN", "program": "dft", "energy_above_hull_meV_per_atom": 46, "magnetic_order": "none"}, "notes_on_the_results": {"notes": ["The remaining notes are on the crystal's structure and ground state.", "The crystal's relaxation began in space group C2/m with 5 atoms in the primitive cell, and ended within 0.03 Å of the higher symmetry of space group I4/mmm.", "The crystal lies 46 meV per atom above another structure of this formula, one from the Materials Project in space group P1."]}, "run_times": {"this_property": ["The learned potential PET-OMat, first guess at the structure, which DFT may not use (5 atoms): 11 s on 4 vCPUs (Intel Xeon).", "The learned potential PET-OMat, screening and relaxations of candidate slabs, 3 runs (at most 128 atoms): from 44 s (1 face) to 4.4 min (12 faces) on 16 vCPUs (AMD EPYC), summing to 6.0 min.", "r²SCAN relaxation in a fixed cell, 6 runs (cell with vacuum): from 11 s (20 atoms, 15 k-points, 5 steps) to 28 s (45 atoms, 10 k-points, 4 steps) on 16 vCPUs (AMD EPYC), summing to 2.0 min.", "r²SCAN single point, 5 runs (cell with vacuum): from 12 s (20 atoms, 24 k-points) to 27 s (40 atoms, 16 k-points) on 16 vCPUs (AMD EPYC), summing to 96 s.", "r²SCAN single point, 7 runs: from 7 s (5 atoms, 156 k-points) to 54 s (30 atoms, 12 k-points, cell with vacuum) on 4 vCPUs (AMD EPYC), summing to 2.6 min.", "r²SCAN single point with band energies, 3 runs (cell with vacuum): from 35 s (45 atoms, 12 k-points, bands at 21 k-points) to 41 s (40 atoms, 16 k-points, bands at 22 k-points) on 16 vCPUs (AMD EPYC), summing to 1.9 min.", "r²SCAN single point with band energies, 2 runs (5 atoms, bands at 1 k-point): 6 s (72 k-points) and 9 s (128 k-points) on 4 vCPUs (AMD EPYC).", "HSE06 single point with band energies (5 atoms, 128 k-points, bands at 5 k-points): 15 s on 16 vCPUs (AMD EPYC).", "HSE06 single point, 3 runs (cell with vacuum): from 3.0 min (20 atoms, 8 k-points) to 21 min (30 atoms, 8 k-points) on 16 vCPUs (AMD EPYC), summing to 29 min.", "Together these used 11 vCPU-hours.", "These runs were for 3 cuts of its faces together."]}}